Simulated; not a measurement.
{"material": "amorphous Ga₀.₉Hf₀.₁O₁.₅₅ on 4H-SiC", "family": "amorphous insulators on GaN and silicon carbide", "design": {"channel": "4H-SiC", "host": "Ga", "guest": "Hf", "share": 0.1, "nitrogen": 0}, "what": "one cell of amorphous Ga₀.₉Hf₀.₁O₁.₅₅", "formula": "Ga42Hf5O73", "method": "Quenched from the melt with the learned potential PET-MAD, which also gave the vibrations, and relaxed with its cell in r²SCAN (our DFT code). The gap with vibrations is from one snapshot, so its difference from the gap at rest is noisy. A gap is at Γ. It passes over one filled level for every 20 anions, and up to as many empty ones that are spread over fewer than ten atoms. The optical permittivity is from r²SCAN in VASP.", "check_against_measurements": {"summary": "Barriers for holes were compared with 18 photoemission values from three groups, mostly of simple oxides on GaN. A change of insulator within one group's values was 0.63 eV off, against 1.03 eV for predicting no change, but among the metal oxides alone it was hardly better than predicting no change. Barriers for electrons failed the same check (1.6 eV off, no better than no change), and oxynitrides, the interface's own dipole and the other properties are unchecked.", "properties": {"barrier for holes": {"bar": "missed, with an error in a change of 0.63 eV, where 0.5 was allowed and predicting no change gives 1.03", "least_change_taken_as_resolved": "0.65 eV"}}, "failed": {"barrier for electrons": "an error in a change of 1.63 eV, against a bar of 0.50 and 1.60 for predicting no change"}}, "known_limit": "Against 12 measured cases on GaN and SiC, ten of this method's conduction edges were within about 0.8 eV, as often high as low. MgO's was about 3 eV too low, and that of an oxide of Al and Ti 1.5 eV too high. So a change in the barrier for electrons between insulators was no better than predicting none.", "caveats": ["By our own rule, a cell is partly crystallised if its cations' strongest Bragg peak is over half a perfect crystal's. Glassy ones have 0.15 to 0.4 of it, and some lie between.", "The hybrid's gaps of these glasses can miss those of real films by about 2 eV either way. Silica's is 9.9 eV against a measured 8.9 (Afanas'ev and Stesmans, 2000), and MgO's barriers on GaN are 2.3 eV for holes and 0.1 for electrons, against a measured 1.2 and 2.8 (Supardan and colleagues, 2019)."], "quench_ps": 14.1, "partly_crystallised": false, "density_g_cm3": 5.361, "optical_permittivity_zz": 3.392, "gap_ev": {"r2scan": 2.985, "hse06": 4.13, "dielectric_dependent_pbe0": 5.322, "dielectric_dependent_pbe0_with_vibrations": 5.192}, "cations": {"Ga": {"anions_around": 4.429, "median_bond_angstrom": 1.883}, "Hf": {"anions_around": 6.0, "median_bond_angstrom": 2.105}}, "largest_force_left_ev_angstrom": 0.036, "structure_from_learned_potential": {"lattice_angstrom": [[11.551, 0.0, 0.0], [0.0, 11.551, 0.0], [0.0, 0.0, 11.551]], "sites_fractional": [["O", 0.8132, 0.5579, 0.3393], ["Ga", 0.081, 0.6411, 0.364], ["Ga", 0.0071, 0.8543, 0.4505], ["Ga", 0.8481, 0.3059, 0.4104], ["Hf", 0.3538, 0.7661, 0.2091], ["O", 0.6435, 0.6928, 0.381], ["O", 0.6023, 0.1386, 0.2927], ["O", 0.9902, 0.0646, 0.2544], ["O", 0.3627, 0.6165, 0.6413], ["Ga", 0.0366, 0.7276, 0.0871], ["O", 0.6668, 0.9683, 0.1226], ["Ga", 0.0259, 0.0972, 0.4035], ["O", 0.5199, 0.9535, 0.4358], ["O", 0.2234, 0.4237, 0.7573], ["Ga", 0.4417, 0.1806, 0.0023], ["Ga", 0.2695, 0.8707, 0.4376], ["O", 0.1785, 0.5363, 0.2826], ["Ga", 0.2879, 0.198, 0.4829], ["O", 0.3933, 0.5853, 0.1503], ["Ga", 0.5244, 0.7883, 0.4212], ["O", 0.199, 0.7159, 0.1203], ["O", 0.3699, 0.7495, 0.3917], ["O", 0.0363, 0.3371, 0.633], ["O", 0.4133, 0.1125, 0.1633], ["O", 0.2746, 0.3744, 0.4717], ["O", 0.8985, 0.1682, 0.4802], ["Ga", 0.691, 0.5504, 0.4432], ["O", 0.9738, 0.3151, 0.3054], ["Ga", 0.6411, 0.697, 0.2057], ["O", 0.2149, 0.3205, 0.2141], ["O", 0.376, 0.7718, 0.8005], ["O", 0.329, 0.9371, 0.2698], ["Ga", 0.1846, 0.3078, 0.0326], ["O", 0.394, 0.863, 0.0618], ["O", 0.6099, 0.7188, 0.0401], ["O", 0.9905, 0.6791, 0.2313], ["O", 0.8028, 0.2948, 0.9407], ["O", 0.5303, 0.7953, 0.5892], ["Ga", 0.781, 0.4617, 0.2144], ["Ga", 0.5054, 0.4689, 0.1227], ["O", 0.291, 0.023, 0.4868], ["O", 0.8335, 0.1761, 0.7229], ["Ga", 0.6631, 0.1314, 0.1446], ["Ga", 0.7438, 0.5463, 0.737], ["Ga", 0.4932, 0.697, 0.7082], ["O", 0.3954, 0.9955, 0.6938], ["Ga", 0.9745, 0.6815, 0.8019], ["Ga", 0.1307, 0.5153, 0.8672], ["Ga", 0.8591, 0.7159, 0.3224], ["O", 0.5774, 0.4343, 0.4355], ["O", 0.0066, 0.42, 0.8559], ["O", 0.0342, 0.2621, 0.0551], ["O", 0.5945, 0.2123, 0.0243], ["Ga", 0.1556, 0.2738, 0.7379], ["O", 0.0225, 0.6427, 0.9531], ["O", 0.6877, 0.3917, 0.747], ["Ga", 0.9125, 0.923, 0.9089], ["Ga", 0.6849, 0.1722, 0.6596], ["O", 0.4942, 0.3513, 0.2269], ["O", 0.5231, 0.8007, 0.2319], ["O", 0.0753, 0.1251, 0.6999], ["O", 0.0688, 0.5106, 0.4686], ["Ga", 0.607, 0.3969, 0.5984], ["Ga", 0.2337, 0.556, 0.1348], ["O", 0.9887, 0.064, 0.909], ["Ga", 0.9625, 0.2067, 0.1781], ["Ga", 0.9557, 0.1982, 0.6269], ["O", 0.2198, 0.8394, 0.5991], ["O", 0.1962, 0.4714, 0.0086], ["O", 0.8322, 0.4135, 0.5231], ["O", 0.916, 0.8236, 0.7927], ["Hf", 0.1347, 0.3776, 0.3607], ["O", 0.2719, 0.1989, 0.6411], ["Ga", 0.254, 0.7274, 0.7035], ["O", 0.9004, 0.582, 0.6941], ["Ga", 0.865, 0.161, 0.8845], ["Ga", 0.6483, 0.3198, 0.8913], ["O", 0.8226, 0.1255, 0.1413], ["Hf", 0.3244, 0.4484, 0.621], ["Hf", 0.8496, 0.9468, 0.1877], ["O", 0.3522, 0.3012, 0.047], ["O", 0.569, 0.4507, 0.9722], ["Ga", 0.4595, 0.0512, 0.321], ["O", 0.6065, 0.1829, 0.8048], ["Ga", 0.3625, 0.2637, 0.2173], ["Ga", 0.1504, 0.0708, 0.9226], ["O", 0.9469, 0.8684, 0.0607], ["Ga", 0.3799, 0.9315, 0.8436], ["O", 0.4036, 0.1986, 0.3731], ["Ga", 0.5141, 0.9561, 0.5986], ["O", 0.7784, 0.0205, 0.905], ["O", 0.366, 0.0591, 0.9452], ["O", 0.7398, 0.3246, 0.2933], ["O", 0.1414, 0.2047, 0.4168], ["Ga", 0.5587, 0.8709, 0.0484], ["O", 0.9504, 0.707, 0.4609], ["O", 0.6422, 0.5383, 0.1777], ["Ga", 0.9638, 0.4773, 0.5877], ["O", 0.1318, 0.6434, 0.7594], ["O", 0.5442, 0.918, 0.8919], ["O", 0.6597, 0.5592, 0.5978], ["O", 0.21, 0.9594, 0.8177], ["Ga", 0.8915, 0.4351, 0.9597], ["O", 0.6104, 0.6416, 0.7953], ["O", 0.4638, 0.3787, 0.6603], ["Ga", 0.5869, 0.2928, 0.3555], ["O", 0.8857, 0.8908, 0.3482], ["O", 0.6466, 0.2492, 0.5307], ["Ga", 0.6395, 0.0238, 0.8299], ["O", 0.0579, 0.9866, 0.5156], ["O", 0.7873, 0.5522, 0.8993], ["O", 0.8919, 0.4595, 0.1118], ["Ga", 0.3106, 0.9973, 0.1073], ["O", 0.1653, 0.0287, 0.0729], ["Hf", 0.2105, 0.0182, 0.6487], ["Ga", 0.6402, 0.5972, 0.946], ["O", 0.6487, 0.0123, 0.6658], ["O", 0.1421, 0.7961, 0.3736], ["O", 0.7771, 0.7773, 0.1994], ["O", 0.1878, 0.2238, 0.8877]]}, "structure_after_r2scan": {"lattice_angstrom": [[11.758, 0.003, -0.119], [0.003, 11.246, -0.286], [-0.119, -0.286, 11.694]], "sites_fractional": [["O", 0.8098, 0.5568, 0.3311], ["Ga", 0.074, 0.643, 0.3669], ["Ga", 0.9983, 0.8615, 0.4611], ["Ga", 0.8558, 0.3125, 0.3986], ["Hf", 0.3606, 0.775, 0.2025], ["O", 0.6434, 0.6879, 0.384], ["O", 0.6038, 0.1302, 0.2866], ["O", 0.991, 0.0578, 0.2491], ["O", 0.3518, 0.5947, 0.6516], ["Ga", 0.0375, 0.7303, 0.096], ["O", 0.6692, 0.9641, 0.1145], ["Ga", 0.0279, 0.0957, 0.3968], ["O", 0.5188, 0.9518, 0.4401], ["O", 0.219, 0.4255, 0.777], ["Ga", 0.447, 0.1947, 0.0071], ["Ga", 0.2632, 0.8533, 0.4572], ["O", 0.1762, 0.5395, 0.2881], ["Ga", 0.2879, 0.1861, 0.4748], ["O", 0.3926, 0.5855, 0.1499], ["Ga", 0.52, 0.7806, 0.4186], ["O", 0.1971, 0.7233, 0.1301], ["O", 0.3629, 0.7517, 0.3832], ["O", 0.0253, 0.3459, 0.6361], ["O", 0.4156, 0.1275, 0.153], ["O", 0.2759, 0.3757, 0.4704], ["O", 0.9044, 0.1753, 0.4695], ["Ga", 0.701, 0.5488, 0.4472], ["O", 0.9802, 0.3171, 0.302], ["Ga", 0.6372, 0.6928, 0.2062], ["O", 0.2262, 0.3206, 0.2129], ["O", 0.3754, 0.7736, 0.7972], ["O", 0.3422, 0.9504, 0.2569], ["Ga", 0.1885, 0.3128, 0.0465], ["O", 0.406, 0.8613, 0.057], ["O", 0.6084, 0.7164, 0.0413], ["O", 0.9875, 0.6816, 0.2339], ["O", 0.8061, 0.2937, 0.9264], ["O", 0.509, 0.785, 0.586], ["Ga", 0.7714, 0.4585, 0.2045], ["Ga", 0.4924, 0.4528, 0.1091], ["O", 0.2834, 0.0144, 0.4903], ["O", 0.8387, 0.1617, 0.7076], ["Ga", 0.665, 0.1311, 0.1388], ["Ga", 0.7431, 0.5515, 0.7369], ["Ga", 0.4858, 0.6841, 0.7045], ["O", 0.3959, 0.0051, 0.6933], ["Ga", 0.9765, 0.6835, 0.8059], ["Ga", 0.1326, 0.5274, 0.8831], ["Ga", 0.8555, 0.7165, 0.3233], ["O", 0.5866, 0.4315, 0.438], ["O", 0.0147, 0.4127, 0.8652], ["O", 0.0426, 0.2567, 0.0619], ["O", 0.6017, 0.2106, 0.0195], ["Ga", 0.1133, 0.3006, 0.7785], ["O", 0.0207, 0.642, 0.9573], ["O", 0.6942, 0.391, 0.7391], ["Ga", 0.908, 0.9231, 0.92], ["Ga", 0.6886, 0.1617, 0.6494], ["O", 0.5012, 0.3532, 0.2338], ["O", 0.5241, 0.7975, 0.2444], ["O", 0.0781, 0.1451, 0.7126], ["O", 0.0647, 0.5115, 0.4675], ["Ga", 0.6073, 0.396, 0.596], ["Ga", 0.2362, 0.561, 0.1483], ["O", 0.9878, 0.0637, 0.9086], ["Ga", 0.9644, 0.2025, 0.1745], ["Ga", 0.9602, 0.1944, 0.6182], ["O", 0.217, 0.8373, 0.6092], ["O", 0.1877, 0.4767, 0.0222], ["O", 0.8293, 0.4264, 0.5098], ["O", 0.9111, 0.8235, 0.799], ["Hf", 0.1406, 0.3793, 0.3616], ["O", 0.2741, 0.212, 0.6308], ["Ga", 0.2527, 0.7189, 0.7058], ["O", 0.9, 0.5812, 0.6996], ["Ga", 0.865, 0.1553, 0.8673], ["Ga", 0.6526, 0.3204, 0.8796], ["O", 0.8225, 0.1238, 0.1442], ["Hf", 0.3179, 0.4102, 0.6368], ["Hf", 0.8448, 0.9453, 0.1934], ["O", 0.3733, 0.3333, 0.0464], ["O", 0.5703, 0.4437, 0.9609], ["Ga", 0.4674, 0.0436, 0.3195], ["O", 0.6147, 0.1805, 0.7939], ["Ga", 0.3712, 0.2673, 0.2327], ["Ga", 0.1463, 0.0728, 0.9261], ["O", 0.9409, 0.8671, 0.0666], ["Ga", 0.3815, 0.938, 0.8365], ["O", 0.4054, 0.1915, 0.3744], ["Ga", 0.5079, 0.9516, 0.5985], ["O", 0.7778, 0.0204, 0.9001], ["O", 0.3749, 0.065, 0.9449], ["O", 0.7428, 0.3195, 0.2858], ["O", 0.1461, 0.2003, 0.4053], ["Ga", 0.563, 0.8705, 0.031], ["O", 0.9427, 0.7094, 0.4636], ["O", 0.634, 0.5306, 0.1662], ["Ga", 0.9601, 0.4843, 0.5824], ["O", 0.1304, 0.6492, 0.7715], ["O", 0.546, 0.9173, 0.881], ["O", 0.6629, 0.5657, 0.5995], ["O", 0.2134, 0.9705, 0.8133], ["Ga", 0.8891, 0.4371, 0.9561], ["O", 0.6044, 0.6406, 0.7969], ["O", 0.471, 0.3758, 0.6623], ["Ga", 0.5975, 0.2896, 0.3531], ["O", 0.8833, 0.8974, 0.3544], ["O", 0.6481, 0.2413, 0.5269], ["Ga", 0.6419, 0.0201, 0.8221], ["O", 0.0511, 0.0023, 0.5253], ["O", 0.7866, 0.5549, 0.8987], ["O", 0.884, 0.4541, 0.1078], ["Ga", 0.3213, 0.0028, 0.0963], ["O", 0.1737, 0.0141, 0.0646], ["Hf", 0.2139, 0.0346, 0.6543], ["Ga", 0.6371, 0.5923, 0.943], ["O", 0.648, 0.9995, 0.6605], ["O", 0.1305, 0.8005, 0.3874], ["O", 0.7717, 0.7752, 0.2039], ["O", 0.1925, 0.2281, 0.9028]]}, "run_times": ["r²SCAN and HSE06 on the channel's crystal in our DFT code (8 atoms): 8 s on 16 vCPUs (Intel Xeon).", "melt, quench and vibrations of the glass with PET-MAD, 6 runs (120 atoms): 2,593 to 2,874 s each on 4 vCPUs (AMD EPYC).", "r²SCAN relaxation of the glass in our DFT code, 6 runs (120 atoms): 208 to 909 s each on 16 vCPUs (AMD EPYC, Intel Xeon).", "levels of the glass in our DFT code, once with HSE06 and twice with dielectric-dependent PBE0, 6 runs (120 atoms): 415 to 1,217 s each on 16 vCPUs (AMD EPYC, Intel Xeon).", "melt and quench of the insulator on the channel with PET-MAD, 10 runs (292 atoms): 1,308 to 3,295 s each on 16 vCPUs (AMD EPYC).", "r²SCAN relaxation of the stack in our DFT code, 10 runs (388 atoms): 197 to 800 s each on 16 vCPUs (AMD EPYC, Intel Xeon)."]}